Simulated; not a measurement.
{"material": "amorphous SiO₂/largely crystalline HfO₂ with an oxide layer of 50% In and 50% Nb, at 10.9×10¹⁴ cations/cm²", "family": "thinner and thicker dipole layers between amorphous silica and largely crystalline hafnia", "design": {"dopant": "Nb", "codopant": "In", "share": 50, "cations": 12}, "added_cations_1e14_per_cm2": {"In": 5.44, "Nb": 5.44}, "method": "Learned potentials made this structure. NEP89 quenched the two films, and PET-MAD relaxed them, and then, with every mass set to 25 u, melted the middle of the stack at 5000 K, held it at 3200 K for 4.5 ps, cooled it to 1400 K in 9 ps and then to 100 K, and relaxed it. r²SCAN at 500 eV (PAW, Γ point, dipole correction) then relaxed it for up to 12 steps, towards 0.12 eV/Å. Atoms tagged 0 stayed where the potentials put them, and those tagged 2 moved as one body. The undoped stacks' and crystalline oxides' values were calculated beforehand in the DFT code, with the same PAW files. A threshold shift is the vacuum step of a blank, which is the same stack with a layer of HfO₂, less this stack's. The blank's layer has as many cations as this one. What HSE06 adds to the blank is taken from a blank with eight. No cell was tested for whether bonds still join the silica to the hafnia.", "check_against_measurements": "At this dose the method failed its check. With La, Al and Y, mean shifts from the blank were 0.37 V off, where predicting no shift gives 0.29, though the three came out in the measured order. From the stack with no layer, which wasn't the check's zero, they were 0.20 V off. The measured values were interpolated or scaled from other doses, and the other elements and quantities are unchecked at this one. No measured shift was compared for In. No measured shift was compared for Nb.", "limits": "There is no silicon channel, gate metal or fixed charge, and the layer was put at the interface by hand. The potentials have no explicit long-range electrostatics. PET-MAD's energies favour large dipoles more than r²SCAN's do, so it probably exaggerates differences between layers. The slab's free faces can set its gap. The melt's height is fixed by an assumed volume for each oxide, which the added thickness mostly repeats.", "note": "This is one small glass. Its step scatters from glass to glass by 0.6 to 1.2 V, depending on the layer, so only the mean of many is a prediction. A state's shares are as the DFT code divides it among the atoms, and another division would give other shares.", "zero_of_the_shifts": "The blank only adds HfO₂ to HfO₂, which should shift nothing, yet its vacuum step lies 0.41 ± 0.05 V from that of the stack with no layer, for an unknown cause. So the zero of these shifts is unsure by about that much, and those from the blank were mostly more negative than the measured ones. This layer's mean shift is negative from the blank and positive from the stack with no layer, so the calculation doesn't show which way it moves a threshold.", "threshold_shift_of_all_cells_V": {"mean": -0.185, "standard_error": 0.071, "cells": 127, "mean_from_the_stack_with_no_layer": 0.226}, "r2SCAN": {"vacuum_step_hafnia_less_silica_eV": -1.39, "slab_gap_eV": 2.619, "highest_filled_state_shares": {"O": 0.95, "Si": 0.0, "Hf": 0.04, "In": 0.0, "Nb": 0.0}, "lowest_empty_state_shares": {"O": 0.29, "Si": 0.0, "Hf": 0.03, "In": 0.01, "Nb": 0.68}, "threshold_shift_V": 0.247, "largest_force_left_eV_per_angstrom": 0.108, "dopants": {"In": {"effective_coordination_number": 4.18, "oxygen_bond_angstrom": 2.082, "share_of_its_oxygens_on_Si": 0.3, "share_of_its_oxygens_on_Hf": 0.48}, "Nb": {"effective_coordination_number": 4.88, "oxygen_bond_angstrom": 1.935, "share_of_its_oxygens_on_Si": 0.0, "share_of_its_oxygens_on_Hf": 0.62}}, "Si_O_Si_bridges": 45, "oxygens_on_one_Si": 6, "O_O_bonds": 0}, "structure_from_the_learned_potentials": {"cell_angstrom": [10.5, 10.5, 31.0], "elements": "O O O O O O Si O Si Si Si O O O O O Si Si Si O O O O O O Si Si Si O O O Si O O O O Si O O O O Si O O O O Si Si O O Si Si O O Si O O O O O Si Si Si Si O O O Si O O O Si O O Hf O O Hf O Hf O O O Hf O Hf O O O O Hf O Hf Hf Hf Hf O O O O O O Hf O O O Hf O Hf O O O O Hf O O Hf Hf O O O Hf O O Hf O Hf O O O Hf Hf O O O Hf Hf O O O O Hf O O O In O O O Nb In O O O Nb O O Nb O O O Nb O In O In O In O Nb O O O O Nb O O O In O", "tags": "101110011011010001010010011000100001011110010000100011110011111001010101211122122221221112212111211211222111121122221212211221122111221221112221111111111111111111111111111111111111", "positions_angstrom": [[7.644, 2.628, 9.792], [5.072, 6.774, 6.524], [5.712, 5.976, 9.883], [7.875, 4.425, 11.665], [1.256, 8.323, 11.907], [7.881, 7.636, 6.187], [1.552, 8.604, 6.529], [6.158, 8.268, 11.015], [4.118, 5.881, 9.764], [4.148, 9.952, 6.362], [8.242, 0.214, 11.773], [3.378, 7.173, 10.436], [2.979, 3.093, 6.431], [2.926, 2.539, 11.663], [3.766, 5.393, 8.254], [9.77, 1.144, 8.619], [4.413, 2.364, 6.663], [6.366, 8.453, 12.633], [8.202, 1.289, 9.022], [3.631, 4.637, 10.617], [1.189, 4.68, 8.013], [5.832, 3.13, 6.355], [1.881, 0.262, 12.254], [2.469, 7.542, 7.394], [9.342, 5.638, 5.466], [1.935, 7.023, 11.23], [3.286, 0.974, 11.882], [9.357, 4.074, 5.912], [6.7, 7.83, 8.378], [0.802, 9.751, 7.393], [1.015, 6.551, 9.991], [0.252, 5.694, 8.874], [4.373, 0.968, 5.814], [9.897, 6.681, 7.874], [2.63, 5.498, 5.931], [8.156, 6.726, 10.284], [3.447, 0.871, 8.816], [7.871, 1.764, 12.203], [0.704, 9.874, 9.964], [5.611, 3.107, 11.594], [9.813, 5.987, 12.187], [7.42, 2.819, 6.635], [1.883, 1.278, 8.633], [3.935, 4.268, 13.282], [0.444, 3.66, 5.825], [4.423, 2.023, 8.251], [1.805, 4.212, 6.556], [0.62, 0.262, 8.632], [7.319, 9.786, 12.686], [3.784, 10.035, 7.955], [9.432, 7.019, 6.334], [6.34, 7.835, 6.801], [4.344, 0.965, 13.109], [9.761, 4.755, 9.76], [6.697, 7.259, 9.889], [2.192, 6.035, 12.492], [8.34, 2.939, 5.226], [7.462, 1.465, 7.568], [6.016, 10.345, 17.104], [3.778, 0.503, 10.385], [4.076, 3.645, 11.743], [8.944, 5.475, 10.944], [2.736, 5.344, 13.839], [3.541, 6.37, 6.979], [8.438, 3.956, 7.311], [7.951, 0.112, 10.139], [2.795, 9.296, 5.657], [7.223, 2.972, 11.316], [5.598, 9.187, 6.237], [9.792, 10.306, 12.088], [0.24, 7.899, 5.79], [0.758, 9.823, 11.571], [7.726, 3.089, 23.755], [8.666, 0.108, 16.406], [0.778, 6.351, 21.831], [3.082, 9.858, 15.656], [7.725, 10.09, 23.756], [3.887, 1.336, 24.252], [9.686, 4.749, 22.142], [1.221, 6.585, 25.348], [7.769, 1.338, 25.713], [10.253, 6.587, 23.954], [10.252, 3.086, 23.956], [4.545, 2.834, 17.836], [2.516, 4.835, 25.724], [1.222, 3.085, 25.348], [10.141, 9.367, 19.831], [1.4, 1.29, 21.917], [0.736, 1.751, 16.804], [7.769, 4.837, 25.711], [6.476, 3.084, 25.342], [4.373, 4.863, 22.082], [9.139, 4.836, 24.24], [0.311, 2.92, 21.528], [2.837, 1.07, 20.424], [5.661, 10.184, 21.834], [0.075, 1.335, 25.768], [9.344, 1.344, 21.935], [7.32, 10.064, 20.595], [5.329, 1.334, 25.774], [1.005, 9.76, 17.488], [6.948, 3.679, 20.858], [1.222, 10.084, 25.348], [0.075, 4.836, 25.77], [2.475, 6.588, 23.766], [1.974, 9.843, 20.364], [8.419, 5.102, 20.513], [1.135, 2.266, 19.581], [5.233, 3.072, 21.71], [10.252, 10.085, 23.957], [9.124, 8.676, 22.108], [9.878, 6.651, 20.376], [5.0, 10.085, 23.961], [6.476, 6.584, 25.341], [2.516, 1.338, 25.725], [5.328, 8.334, 25.773], [8.356, 8.218, 20.31], [9.139, 1.336, 24.24], [6.359, 7.944, 19.336], [2.474, 3.09, 23.765], [7.726, 6.589, 23.755], [1.613, 8.167, 19.021], [7.355, 6.609, 21.249], [2.517, 8.337, 25.722], [3.888, 8.335, 24.251], [4.719, 8.411, 22.149], [5.134, 9.27, 18.516], [5.329, 4.835, 25.773], [7.768, 8.336, 25.71], [6.432, 3.864, 14.365], [7.864, 1.668, 20.544], [0.375, 9.896, 21.76], [0.074, 8.334, 25.77], [5.0, 3.085, 23.961], [6.116, 2.292, 16.23], [6.476, 10.084, 25.342], [9.14, 8.335, 24.24], [4.105, 2.921, 19.982], [6.53, 1.518, 22.031], [1.146, 8.219, 22.272], [5.0, 6.584, 23.959], [3.887, 4.835, 24.252], [2.474, 10.091, 23.766], [5.266, 7.712, 16.993], [1.666, 4.52, 14.709], [5.31, 6.629, 21.435], [3.535, 2.161, 16.023], [3.34, 6.372, 14.96], [0.261, 4.415, 17.782], [10.313, 2.768, 18.145], [3.035, 4.889, 19.848], [8.664, 8.379, 18.114], [3.347, 1.006, 18.258], [7.073, 7.203, 13.349], [6.187, 6.296, 18.003], [8.476, 2.932, 17.139], [1.276, 6.996, 17.529], [9.65, 9.85, 17.851], [8.888, 0.952, 18.747], [9.338, 3.215, 19.979], [4.08, 1.309, 22.122], [7.3, 1.2, 17.274], [4.966, 8.7, 13.381], [4.32, 8.171, 15.186], [1.609, 4.443, 21.325], [1.798, 5.35, 16.555], [6.428, 1.853, 18.865], [4.901, 2.434, 14.372], [4.658, 10.415, 20.142], [7.33, 4.194, 15.963], [3.067, 4.204, 17.859], [7.01, 6.031, 16.2], [2.182, 6.736, 20.336], [5.781, 4.394, 17.52], [2.388, 0.679, 16.683], [3.339, 8.665, 18.367], [4.88, 5.873, 19.479], [8.96, 4.611, 15.141], [8.487, 5.887, 13.689], [7.836, 5.76, 18.711]]}, "structure_after_r2SCAN": {"cell_angstrom": [10.5, 10.5, 31.0], "elements": "O O O O O O Si O Si Si Si O O O O O Si Si Si O O O O O O Si Si Si O O O Si O O O O Si O O O O Si O O O O Si Si O O Si Si O O Si O O O O O Si Si Si Si O O O Si O O O Si O O Hf O O Hf O Hf O O O Hf O Hf O O O O Hf O Hf Hf Hf Hf O O O O O O Hf O O O Hf O Hf O O O O Hf O O Hf Hf O O O Hf O O Hf O Hf O O O Hf Hf O O O Hf Hf O O O O Hf O O O In O O O Nb In O O O Nb O O Nb O O O Nb O In O In O In O Nb O O O O Nb O O O In O", "tags": "101110011011010001010010011000100001011110010000100011110011111001010101211122122221221112212111211211222111121122221212211221122111221221112221111111111111111111111111111111111111", "positions_angstrom": [[7.697, 2.631, 9.796], [5.072, 6.774, 6.524], [5.749, 5.916, 9.854], [7.874, 4.392, 11.686], [1.287, 8.262, 11.896], [7.881, 7.636, 6.187], [1.552, 8.604, 6.529], [6.189, 8.212, 10.991], [4.153, 5.816, 9.767], [4.148, 9.952, 6.362], [8.22, 0.15, 11.754], [3.421, 7.086, 10.477], [2.979, 3.093, 6.431], [2.955, 2.449, 11.648], [3.766, 5.393, 8.254], [9.77, 1.144, 8.619], [4.413, 2.364, 6.663], [6.359, 8.395, 12.605], [8.202, 1.289, 9.022], [3.694, 4.525, 10.564], [1.189, 4.68, 8.013], [5.832, 3.13, 6.355], [1.806, 0.227, 12.206], [2.469, 7.542, 7.394], [9.342, 5.638, 5.466], [1.959, 6.952, 11.232], [3.241, 0.866, 11.834], [9.357, 4.074, 5.912], [6.7, 7.83, 8.378], [0.802, 9.751, 7.393], [1.04, 6.555, 9.968], [0.252, 5.694, 8.874], [4.373, 0.968, 5.814], [9.897, 6.681, 7.874], [2.63, 5.498, 5.931], [8.179, 6.688, 10.272], [3.447, 0.871, 8.816], [7.932, 1.712, 12.193], [0.681, 9.837, 9.941], [5.644, 2.963, 11.536], [9.758, 5.991, 12.263], [7.42, 2.819, 6.635], [1.883, 1.278, 8.633], [4.009, 4.156, 13.215], [0.444, 3.66, 5.825], [4.423, 2.023, 8.251], [1.805, 4.212, 6.556], [0.62, 0.262, 8.632], [7.244, 9.773, 12.675], [3.784, 10.035, 7.955], [9.432, 7.019, 6.334], [6.34, 7.835, 6.801], [4.324, 0.731, 13.011], [9.798, 4.755, 9.806], [6.721, 7.208, 9.866], [2.178, 5.908, 12.456], [8.34, 2.939, 5.226], [7.462, 1.465, 7.568], [6.098, 9.878, 16.919], [3.755, 0.422, 10.35], [4.128, 3.532, 11.692], [8.956, 5.459, 10.987], [2.741, 5.132, 13.755], [3.541, 6.37, 6.979], [8.438, 3.956, 7.311], [7.927, 0.095, 10.119], [2.795, 9.296, 5.657], [7.267, 2.924, 11.327], [5.598, 9.187, 6.237], [9.742, 10.152, 12.072], [0.24, 7.899, 5.79], [0.722, 9.736, 11.544], [7.757, 2.613, 23.579], [8.785, -0.379, 16.23], [0.84, 5.88, 21.683], [3.129, 9.458, 15.517], [7.757, 9.614, 23.58], [3.919, 0.86, 24.076], [9.748, 4.264, 21.97], [1.253, 6.109, 25.172], [7.801, 0.862, 25.537], [10.285, 6.111, 23.778], [10.284, 2.61, 23.78], [4.659, 2.394, 17.692], [2.548, 4.359, 25.548], [1.254, 2.609, 25.172], [10.217, 8.92, 19.675], [1.484, 0.835, 21.758], [0.788, 1.282, 16.643], [7.8, 4.361, 25.535], [6.508, 2.608, 25.166], [4.451, 4.393, 21.897], [9.171, 4.36, 24.064], [0.383, 2.443, 21.359], [2.924, 0.608, 20.258], [5.73, 9.713, 21.682], [0.107, 0.859, 25.592], [9.413, 0.861, 21.75], [7.376, 9.58, 20.403], [5.361, 0.858, 25.598], [1.145, 9.325, 17.402], [7.031, 3.199, 20.684], [1.254, 9.608, 25.172], [0.107, 4.36, 25.594], [2.507, 6.113, 23.59], [2.06, 9.384, 20.232], [8.504, 4.616, 20.331], [1.204, 1.784, 19.416], [5.329, 2.6, 21.561], [10.283, 9.609, 23.781], [9.176, 8.204, 21.94], [9.968, 6.182, 20.215], [5.032, 9.609, 23.785], [6.508, 6.108, 25.165], [2.548, 0.862, 25.549], [5.36, 7.858, 25.597], [8.447, 7.742, 20.136], [9.171, 0.86, 24.064], [6.46, 7.457, 19.159], [2.506, 2.614, 23.589], [7.758, 6.113, 23.579], [1.742, 7.708, 18.922], [7.446, 6.118, 21.062], [2.548, 7.862, 25.546], [3.92, 7.859, 24.075], [4.806, 7.93, 21.976], [5.246, 8.811, 18.374], [5.361, 4.359, 25.597], [7.8, 7.861, 25.534], [6.486, 3.519, 14.205], [7.932, 1.178, 20.351], [0.446, 9.446, 21.608], [0.106, 7.858, 25.594], [5.032, 2.609, 23.785], [6.262, 1.818, 15.996], [6.508, 9.608, 25.166], [9.171, 7.859, 24.064], [4.211, 2.446, 19.825], [6.615, 1.034, 21.847], [1.188, 7.753, 22.104], [5.032, 6.108, 23.783], [3.919, 4.359, 24.076], [2.506, 9.615, 23.59], [5.418, 7.272, 16.827], [1.704, 4.217, 14.567], [5.396, 6.158, 21.229], [3.632, 1.774, 15.917], [3.329, 6.104, 14.926], [0.331, 3.944, 17.622], [10.382, 2.297, 17.983], [3.142, 4.43, 19.72], [8.779, 7.896, 17.935], [3.449, 0.546, 18.11], [7.09, 7.189, 13.382], [6.311, 5.836, 17.804], [8.574, 2.455, 16.942], [1.292, 6.547, 17.454], [9.772, 9.367, 17.689], [8.963, 0.469, 18.557], [9.403, 2.728, 19.796], [4.158, 0.842, 21.959], [7.405, 0.708, 17.055], [4.918, 8.537, 13.298], [4.433, 7.822, 15.085], [1.668, 3.968, 21.147], [1.874, 4.929, 16.465], [6.518, 1.386, 18.656], [4.944, 2.147, 14.262], [4.733, 9.937, 19.991], [7.466, 3.72, 15.773], [3.162, 3.757, 17.73], [7.19, 5.608, 16.012], [2.312, 6.279, 20.246], [5.878, 3.95, 17.255], [2.468, 0.273, 16.538], [3.473, 8.144, 18.237], [5.006, 5.37, 19.28], [9.025, 4.21, 14.896], [8.396, 5.764, 13.758], [7.947, 5.269, 18.523]]}, "run_times": ["melt and quench of 2 cells with the learned potential PET-MAD, 64 runs (180 atoms): 2,372 to 5,645 s each on 4 vCPUs (AMD EPYC, Intel Xeon).", "r²SCAN relaxation, 128 runs (180 atoms): 135 to 1,018 s each on 16 vCPUs (AMD EPYC, Intel Xeon).", "HSE06 single point, 4 runs (180 atoms): 771 to 895 s each on 16 vCPUs (AMD EPYC)."]}